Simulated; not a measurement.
{"formula": "AgCdF4", "space_group": "I4/mcm", "property": "band gap", "method": {"name": "HSE06, without phonons or spin–orbit coupling", "program": "dft", "known_error": "We have no test on such magnets, and in our tests on 44 magnetic insulators of 3d metals HSE06 missed the measured gap by 0.7 eV on average."}, "notes": ["Whether the gap is direct is judged in the zone of the magnetic cell, which is twice as large as the crystal's primitive cell and folds its bands.", "The remaining notes are on the crystal's structure and ground state.", "r²SCAN can choose the wrong magnetic order, or give one to a crystal that really has none."], "structure": {"cell": {"a": 5.433, "c": 10.856}, "sites": [["Ag", "4d", 0, 0.5, 0], ["Cd", "4a", 0, 0, 0.25], ["F", "16l", 0.1983, 0.6983, 0.1335]], "relaxed_in": "r²SCAN", "starting_structure": "a calculated one, made by putting other elements into a structure from the Materials Project or the Crystallography Open Database and relaxing it with the learned potential PET-OMat"}, "values": {"band_gap_eV": 3.12, "gap_type": "direct", "least_direct_gap_eV": 3.12, "sizes_of_the_largest_moments_within_atomic_spheres_μB": {"Ag": 0.63}}, "ground_state": {"method": "r²SCAN", "program": "dft", "energy_above_hull_meV_per_atom": 0, "band_gap_eV": 1.36, "magnetic_order": "antiferromagnetic"}, "run_times": {"this_property": ["HSE06 single point with band energies (24 atoms, 32 k-points, bands at 1 k-point, spin-polarised): 40 s on 16 vCPUs (Intel Xeon)."]}}